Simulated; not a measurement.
{"formula": "HoPS", "space_group": "Pnma", "property": "Bader charges", "method": {"name": "r²SCAN, with Bader's analysis of the density", "program": "our DFT code", "known_error": "In our tests on ten compounds of lanthanides with 4f in the core, our DFT code's charge on the lanthanide was 0.03 to 0.08 e higher than VASP's, and no other element's differed by more."}, "notes": ["A Bader charge is not an oxidation state: in a salt it's usually smaller, and in an alloy it also counts how the atoms share the space.", "Our own script averages the atoms' charges, and gives any maximum of the density on a bond between two like atoms of a non-metal or metalloid to those atoms.", "The remaining notes are on the crystal's structure and ground state.", "Ho is calculated as trivalent, with its 4f electrons held in the core, so their moment and levels are left out. Its PAW file is pslibrary's, regenerated with an added f projector that was set by agreement with VASP."], "caution": "The crystal's structure or ground state is in some doubt; see the notes after the results.", "values": {"mean_charges_e": {"Ho": 1.88, "P": -0.58, "S": -1.31}, "mean_basin_volumes_Å3": {"Ho": 14.6, "P": 20.4, "S": 23.7}}, "structure": {"cell": {"a": 5.332, "b": 5.298, "c": 16.621}, "sites": [["Ho", "4c", 0.0126, 0.25, 0.1465], ["Ho", "4c", 0.4853, 0.25, 0.8619], ["P", "8d", 0.2066, 0.5372, 0.9973], ["S", "4c", 0.0091, 0.25, 0.3158], ["S", "4c", 0.4866, 0.25, 0.689]], "relaxed_in": "r²SCAN", "starting_structure": "a calculated one from the Materials Project"}, "ground_state": {"method": "r²SCAN", "program": "our DFT code", "energy_above_hull_meV_per_atom": 0, "magnetic_order_without_4f_moments": "none"}, "notes_on_the_results": {"notes": ["The remaining notes are on the crystal's structure and ground state.", "In r²SCAN, a gap as narrow as this crystal's is often half the real one, or less."]}, "run_times": {"this_property": ["Our DFT code, r²SCAN single point with Bader charges (24 atoms, 100 k-points): 15 s on 16 vCPUs (AMD EPYC)."]}}